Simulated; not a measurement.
{"formula": "Ca4Al6O12(SO4)", "space_group": "I-4", "property": "surface energy and band edges", "of": {"face": "(0 0 1)", "terminations": ["2 O, with 2 O at 0.39 Å and Al4S at 0.85 Å beneath it as cut", "4 O, with 2 Ca at 0.60 Å beneath it as cut"]}, "method": {"name": "r²SCAN on a slab", "program": "dft"}, "notes": ["The cut breaks 4.7 Al–O (1.75 Å) and 4.7 Ca–O (2.29 to 2.33 Å) bonds per nm², besides 2.3 Ca–O (3.00 Å) contacts, for the two new faces together.", "The slab's two sides differ, so its energy and stress are their means, and any pair of numbers is in the order of the terminations.", "The slab is bare and stoichiometric. A learned potential (PET-OMat) chose its cut.", "The remaining notes are on the crystal's structure and ground state.", "The gap in r²SCAN is typically 20 to 30% too narrow, by our tests."], "caution": "Some of these results are doubtful; see the notes after them.", "values": {"mean_surface_energy_J_per_m2": null, "ionisation_energy_eV": null, "electron_affinity_eV": null}, "structure": {"cell": {"a": 9.232, "c": 9.31}, "sites": [["Ca", "8g", 0.2032, 0.2689, 0.0317], ["Al", "2a", 0, 0, 0], ["Al", "2b", 0, 0, 0.5], ["Al", "8g", 0.0131, 0.2489, 0.7458], ["S", "2c", 0, 0.5, 0.25], ["O", "8g", 0.0156, 0.3697, 0.1585], ["O", "8g", 0.0283, 0.841, 0.9057], ["O", "8g", 0.0701, 0.1474, 0.5978], ["O", "8g", 0.1477, 0.663, 0.7008]], "relaxed_in": "r²SCAN", "starting_structure": "a calculated one from the Alexandria database", "slab": {"atoms": 135, "thickness_A": 23.3, "surface_cell": {"a": 9.23, "b": 9.23, "gamma": 90.0}}}, "ground_state": {"method": "r²SCAN", "program": "dft", "energy_above_hull_meV_per_atom": 18, "magnetic_order": "none"}, "notes_on_the_results": {"notes": ["As cut, the slab has an electric field inside, from a polar cut or from charge that passes between its sides, and it wasn't relaxed. Another termination of this face needn't have one. Such a field tilts a slab's levels, and makes its energy depend on its thickness. So its figures are unreliable, and none is given as a value.", "The remaining notes are on the crystal's structure and ground state.", "Another structure of this formula, one from the Materials Project in space group Aem2, lies 8 meV per atom below the crystal."], "on_the_method": {"known_error": "None applies, since it gives no value."}}, "run_times": {"this_property": ["The learned potential PET-OMat, first guess at the structure, which DFT may not use (27 atoms): 14 s on 4 vCPUs (AMD EPYC).", "The learned potential PET-OMat, screening and relaxations of candidate slabs, 7 runs: from 2.6 min (at most 128 atoms, 1 face) to 14 min (at most 128 atoms, 12 faces) on 16 vCPUs, summing to 44 min.", "r²SCAN single point, 31 runs: from 11 s (27 atoms, 42 k-points) to 16 min (135 atoms, 35 k-points, cell with vacuum) on 16 vCPUs, summing to 1.9 h.", "r²SCAN single point, 5 runs (27 atoms): from 23 s (54 k-points) to 39 s (42 k-points) on 4 vCPUs (AMD EPYC), summing to 2.6 min.", "r²SCAN relaxation in a fixed cell, 2 runs (4 k-points, cell with vacuum): 74 s (81 atoms, 8 steps) and 3.1 min (135 atoms, 11 steps) on 16 vCPUs (AMD EPYC).", "r²SCAN single point with band energies (135 atoms, 6 k-points, bands at 17 k-points, cell with vacuum): 4.5 min on 16 vCPUs (AMD EPYC).", "r²SCAN single point with band energies, 2 runs (27 atoms, bands at 1 k-point): 10 s (16 k-points) and 13 s (3×3×3 k-mesh) on 4 vCPUs (AMD EPYC).", "HSE06 single point (27 atoms, 16 k-points): 14 s on 16 vCPUs (AMD EPYC).", "Together these used 45 vCPU-hours.", "These runs were for 9 cuts of its faces together."]}}